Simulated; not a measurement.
{"formula": "PbInF4", "space_group": "P-1", "property": "electric field gradients and quadrupole couplings", "method": {"name": "r²SCAN", "program": "dft", "known_error": "In our tests on 74 crystals, 83 quadrupole couplings of various elements lay typically 10% from the measured ones, and within 25% four times in five, though small ones can be far off."}, "notes": ["The gradients are for atoms at rest. Vzz is the tensor's principal value of largest size. A coupling is the size of eQVzz/h, for the isotope's tabulated quadrupole moment Q (Stone, IAEA, INDC(NDS)-0833, 2021). A site's number counts its element's sites in the structure's order.", "Spin–orbit coupling is left out, which can move the gradients at and beside Pb and In. In our tests it moved some heavy elements' by next to nothing, and Bi's in Bi₂Se₃ by over half.", "We haven't compared a gradient at Pb with measurement, so the known error doesn't cover it.", "The remaining notes are on the crystal's structure and ground state.", "Without spin–orbit coupling, the gap in r²SCAN of a halide of Tl or Pb is typically about 10% too narrow.", "With spin–orbit coupling a gap in r²SCAN is usually too narrow, so it needn't be nearer the real one than the gap without."], "caution": "Some of these results are doubtful; see the notes after them.", "values": {"sites": {"Pb": {"Vzz_1e21_V_per_m2": -17.7, "asymmetry": 0.27}, "In1": {"Vzz_1e21_V_per_m2": 5.94, "asymmetry": 0.69, "Vzz_axis": "at 74° to its shortest bond (to F)", "isotope": "115In", "quadrupole_coupling_size_MHz": 111, "highest_NQR_line_MHz": 17.8}, "In2": {"Vzz_1e21_V_per_m2": -3.16, "asymmetry": 0.37, "Vzz_axis": "at 17° to its shortest bond (to F)", "isotope": "115In", "quadrupole_coupling_size_MHz": 58.9, "highest_NQR_line_MHz": 9.71}, "F1": {"Vzz_1e21_V_per_m2": 6.87, "asymmetry": 0.55}, "F2": {"Vzz_1e21_V_per_m2": 7.67, "asymmetry": 0.11}, "F3": {"Vzz_1e21_V_per_m2": 9.06, "asymmetry": 0.25}, "F4": {"Vzz_1e21_V_per_m2": 4.63, "asymmetry": 0.86}}}, "structure": {"cell": {"a": 5.661, "b": 5.748, "c": 7.29, "alpha": 111.31, "beta": 108.65, "gamma": 94.26}, "sites": [["Pb", "2i", 0.2465, 0.7847, 0.5238], ["In", "1a", 0, 0, 0], ["In", "1e", 0.5, 0.5, 0], ["F", "2i", 0.0382, 0.0998, 0.7567], ["F", "2i", 0.0478, 0.6465, 0.8205], ["F", "2i", 0.3917, 0.1312, 0.163], ["F", "2i", 0.4211, 0.2088, 0.5999]], "relaxed_in": "r²SCAN", "starting_structure": "a calculated one from the Alexandria database"}, "ground_state": {"method": "r²SCAN", "program": "dft", "energy_above_hull_meV_per_atom": 63, "magnetic_order": "none"}, "notes_on_the_results": {"notes": ["By Löwdin's projections, In1's p orbital along the axis of Vzz holds 0.34 electrons, and the two across it 0.35 each on average; In2's p orbital along the axis of Vzz holds 0.22 electrons, and the two across it 0.17 each on average. These counts move charge from anions to cations, so they compare only between sites with like neighbours, and to about 0.03 electron. In our tests an imbalance of under 0.2 electron followed the gradient poorly.", "Where the asymmetry is near 1, Vzz's sign and axis say little."]}, "run_times": {"this_property": ["r²SCAN single point with electric field gradients (12 atoms, 225 k-points): 8 s on 16 vCPUs (Intel Xeon).", "r²SCAN single point (12 atoms, 225 k-points): 11 s on 16 vCPUs (Intel Xeon).", "Together these used 5.1 vCPU-minutes."]}}